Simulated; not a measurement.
{"formula": "Na3Cr3SnS8", "space_group": "R-3m", "property": "band gap", "method": {"name": "HSE06, without phonons or spin–orbit coupling, but for the values that name the coupling", "program": "dft", "known_error": "In our tests on 44 magnetic insulators of 3d metals, HSE06 missed the measured gap, mostly an edge of absorption, by 0.7 eV on average, and was usually too wide."}, "notes": ["Whether the gap is direct is judged in the zone of the magnetic cell, which is twice as large as the crystal's primitive cell and folds its bands.", "HSE06 can open a false gap in a magnetic chalcogenide, pnictide or intermetallic compound of V, Cr, Fe, Co or Ni that is really a metal, or make a real gap far too wide: in one of our tests three times the measured one.", "That is with the moments along c, and is only an estimate, since a magnet's band edges may be other states in the two methods.", "The remaining notes are on the crystal's structure and ground state.", "r²SCAN can choose the wrong magnetic order, or give one to a crystal that really has none."], "caution": "The crystal's structure or ground state is in some doubt; see the notes after the results.", "values": {"band_gap_eV": 2.08, "gap_type": "direct", "least_direct_gap_eV": 2.08, "band_gap_with_spin_orbit_eV": 2.08}, "structure": {"cell": {"a": 7.158, "c": 19.733}, "sites": [["Na", "9d", 0.5, 0, 0.5], ["Cr", "9e", 0.5, 0, 0], ["Sn", "3a", 0, 0, 0], ["S", "6c", 0, 0, 0.267], ["S", "18h", 0.1596, 0.8404, 0.5978]], "relaxed_in": "r²SCAN", "starting_structure": "a calculated one from the Alexandria database"}, "ground_state": {"method": "r²SCAN", "program": "dft", "energy_above_hull_meV_per_atom": 3, "band_gap_eV": 1.57, "band_gap_with_spin_orbit_eV": 1.58, "magnetic_order": "antiferromagnetic"}, "notes_on_the_results": {"notes": ["Spin–orbit coupling doesn't change the gap in r²SCAN on this structure, and so is taken not to change HSE06's.", "The remaining notes are on the crystal's structure and ground state.", "In its magnetic order, a distortion shifts atoms by up to 0.02 Å, which is averaged out in the structure that is given."]}, "run_times": {"this_property": ["HSE06 single point with band energies (30 atoms, 18 k-points, bands at 6 k-points, spin-polarised): 2.7 min on 32 vCPUs (Intel Xeon)."]}}